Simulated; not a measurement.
{"formula": "ScZr2Rh", "space_group": "P4mm", "property": "magnetic moments under pressure", "method": {"name": "r²SCAN, from cells of slightly less and more volume with the shape and atoms relaxed, at 0 K", "program": "dft", "known_error": "In our tests of r²SCAN on three strongly magnetic metals, the net moment's fall with pressure was within 12% of the measured one in two of them, but three times too small in YFe₂, and in 29 crystals whose d ln m/d ln V was 1 or more, another meta-GGA found no magnetic order in half, and typically differed by a factor of two in the rest."}, "caution": "The crystal's structure or ground state is in some doubt; see the notes after the results.", "values": {"log_moment_slope_with_log_volume": 0.21, "hydrostatic_bulk_modulus_GPa": 102}, "structure": {"cell": {"a": 3.289, "c": 7.536}, "sites": [["Sc", "1a", 0, 0, 0], ["Zr", "1a", 0, 0, 0.4212], ["Zr", "1b", 0.5, 0.5, 0.6985], ["Rh", "1b", 0.5, 0.5, 0.2078]], "relaxed_in": "r²SCAN", "starting_structure": "a calculated one from the Alexandria database"}, "ground_state": {"method": "r²SCAN", "program": "dft", "energy_above_hull_meV_per_atom": 80, "magnetic_order": "ferromagnetic", "kind_of_order_is_decided_in_this_method": false}, "notes_on_the_results": {"notes": ["With 2% less and more volume (steps of 0.02 in ln V), and the shape and atoms relaxed, in the same magnetic order, the pressure changes by +2.12 and −1.97 GPa, which is a bulk modulus of 102 GPa. Each 1% of volume changes a by 0.25% and c by 0.49%.", "The integral of the spin density's size, which is 0.25 μB per atom, changes by −0.49% when squeezed and by +0.35% when stretched, so d ln m/d ln V is 0.21. The net moment changes by +0.008 and −0.011 μB per formula unit.", "The remaining notes are on the crystal's structure and ground state.", "The magnetic order is undecided, since the lowest states are too close to rank with confidence. DFT often gives a metal weak moments that the real one lacks, so this one's may not be real."]}, "run_times": {"this_property": ["r²SCAN relaxation in a fixed cell, 5 runs (4 atoms, 2,400 k-points, spin-polarised): from 12 s (1 step) to 41 s (2 steps) on 16 vCPUs, summing to 2.2 min."]}}